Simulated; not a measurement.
{"formula": "SrMnF4", "space_group": "I4_1/a", "property": "electronic permittivity and Born charges", "method": {"name": "HSE06 perturbation theory, with the ions held, on the structure from r²SCAN+U (U = 1.7 eV on Mn), in its magnetic order", "program": "dft", "known_error": "In our tests of HSE06 on 15 magnetic insulators, beside four in which it gave no value or didn't finish, the electronic permittivity was typically 6% from the measured one, and no crystal's mean error was much over 10%, except in two compounds of Eu, whose values were 20 and 51% too high."}, "notes": ["The indices and the reflectance, at normal incidence, hold well below the gap and above the vibrations, and the polarisability is by Clausius and Mossotti's relation. A single permittivity is a mean over directions, and the single index and the reflectance follow from the mean electronic permittivity. The principal indices are listed lowest first, and the birefringence is their spread.", "Tensors have x along a and y in the plane of a and b, and a Born tensor is that of the atom at its site's listed position, with a row for each direction of the field.", "The structure's stability wasn't tested in HSE06.", "The remaining notes are on the crystal's structure and ground state.", "In our tests on five chlorides and bromides, the gap in r²SCAN with a U was up to 1.5 eV too narrow. We have tested no fluoride, whose gap may be several eV too narrow.", "r²SCAN+U can choose the wrong magnetic order, or give one to a crystal that really has none."], "structure": {"origin_choice": 2, "cell": {"a": 5.546, "c": 11.447}, "sites": [["Sr", "4a", 0, 0.25, 0.125], ["Mn", "4b", 0, 0.25, 0.625], ["F", "16f", 0.1912, 0.004, 0.7203]], "relaxed_in": "r²SCAN+U (U = 1.7 eV on Mn)", "starting_structure": "a calculated one from the Alexandria database"}, "values": {"electronic_permittivity": 2.18, "refractive_index": 1.48, "principal_refractive_indices": [1.474, 1.477, 1.477], "birefringence": 0.003, "reflectance_below_the_gap": 0.037, "electronic_polarisability_Å3_per_formula_unit": 5.93, "electronic_permittivity_tensor": [[2.18, 0, 0], [0, 2.18, 0], [0, 0, 2.17]], "born_charges_e": [{"site": "Sr", "mean": 2.44, "tensor": [[2.44, -0.03, 0], [0.03, 2.44, 0], [0, 0, 2.44]]}, {"site": "Mn", "mean": 2.24, "tensor": [[2.27, 0.02, 0], [-0.02, 2.27, 0], [0, 0, 2.18]]}, {"site": "F", "mean": -1.17, "tensor": [[-1.14, 0.2, -0.02], [0.2, -1.21, 0.18], [-0.02, 0.19, -1.16]]}]}, "ground_state": {"method": "r²SCAN+U", "program": "dft", "energy_above_hull_meV_per_atom": 30, "magnetic_order": "antiferromagnetic"}, "run_times": {"this_property": ["HSE06 single point (12 atoms, 16 k-points, spin-polarised): 16 s on 16 vCPUs (AMD EPYC).", "HSE06 DFPT permittivity and Born charges with their ground state (12 atoms, 16 k-points, further k-points of its own for the field's response, spin-polarised): 2.2 min on 16 vCPUs (AMD EPYC).", "Together these used 40 vCPU-minutes."]}}